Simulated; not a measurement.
{"formula": "Au2SnAs", "space_group": "R-3m", "property": "plasma frequency and Fermi velocity", "method": {"name": "r²SCAN", "program": "The DFT code and BoltzTraP2 26.3.1", "known_error": "In our tests on 28 metals, its plasma frequencies missed the measured ones by 13% in the median and were mostly too high, most of all in the magnets Fe and FeSn, at 1.7 and 2.6 times the measured."}, "notes": ["BoltzTraP2 interpolated the bands from 663 irreducible k-points. The sums over the Fermi surface are at 300 K, without spin–orbit coupling. The plasma frequency is Drude's, unscreened. All electrons are taken to have one mean free path λ, which isn't calculated. Correlations that make electrons heavier are left out."], "structure": {"cell": {"a": 3.924, "c": 19.065}, "sites": [["Au", "6c", 0, 0, 0.2432], ["Sn", "3a", 0, 0, 0], ["As", "3b", 0, 0, 0.5]], "relaxed_in": "r²SCAN", "starting_structure": "a calculated one from the Alexandria database"}, "values": {"plasma_frequency_eV": 7.53, "rms_fermi_velocity_1e5_m_per_s": 10.2, "resistivity_times_mean_free_path_1e-16_ohm_m2": 9.53, "lowest_plasma_frequency_eV": 6.45, "highest_plasma_frequency_eV": 8.01, "resistivity_times_mean_free_path_along_best_axis_1e-16_ohm_m2": 8.68, "resistivity_times_mean_free_path_along_worst_axis_1e-16_ohm_m2": 11.9}, "ground_state": {"method": "r²SCAN", "program": "dft", "energy_above_hull_meV_per_atom": 112, "magnetic_order": "none"}, "notes_on_the_results": {"notes": ["The plasma frequency is 8.01 eV in the ab plane and 6.45 along c, with a root mean square of 7.53. On their own k-mesh, these sums have 0.44 states per eV and atom at the Fermi level.", "The resistivity times λ is 8.68 × 10⁻¹⁶ Ω m² in the ab plane and 11.9 along c, with a harmonic mean of 9.53."]}, "run_times": {"this_property": ["r²SCAN single point with band energies, 4 runs (4 atoms, 500 k-points): from 12 s (bands at 98 k-points) to 20 s (bands at 320 k-points) on 4 vCPUs (Intel Xeon), summing to 61 s.", "r²SCAN single point with band energies (4 atoms, 500 k-points, bands at 663 k-points): 7 s on 16 vCPUs (Intel Xeon).", "BoltzTraP2, band interpolation and Boltzmann transport, 3 runs (4 atoms, 4 bands): from 12 s (663 irreducible k-points) to 13 s (266 irreducible k-points) on 4 vCPUs (AMD EPYC), summing to 38 s.", "Together these used 8.5 vCPU-minutes."]}}